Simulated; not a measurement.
{"formula": "La2Ru2Ge2C", "space_group": "C2/m", "property": "Bader charges", "method": {"name": "r²SCAN, with Bader's analysis of the density", "program": "our DFT code", "known_error": "In our tests on over 100 crystals, our DFT code's and VASP's mean charges of an element differed by 0.01 e in the median, and by about 0.3 e at most, in perchlorates, where our DFT code's match a calculation with all the electrons."}, "notes": ["A Bader charge is not an oxidation state: in a salt it's usually smaller, and in an alloy it also counts how the atoms share the space.", "Our own script averages the atoms' charges, and gives any maximum of the density on a bond between two like atoms of a non-metal or metalloid to those atoms.", "Electrons between the atoms, as in an electride, count as an atom's unless the density has a maximum there."], "structure": {"cell": {"a": 11.41, "b": 4.207, "c": 7.26, "beta": 127.35}, "sites": [["La", "4i", 0.4427, 0, 0.7015], ["Ru", "4i", 0.1907, 0, 0.0808], ["Ge", "4i", 0.1777, 0, 0.7275], ["C", "2a", 0, 0, 0]], "relaxed_in": "r²SCAN", "starting_structure": "a calculated one, made by putting other elements into a structure from the Materials Project or the Crystallography Open Database and relaxing it with the learned potential PET-OMat"}, "values": {"mean_charges_e": {"La": 1.55, "Ru": -0.41, "Ge": -0.59, "C": -1.11}, "mean_basin_volumes_Å3": {"La": 22.0, "Ru": 19.4, "Ge": 21.6, "C": 12.5}}, "ground_state": {"method": "r²SCAN", "program": "our DFT code", "energy_above_hull_meV_per_atom": 0, "magnetic_order": "none"}, "run_times": {"this_property": ["Our DFT code, r²SCAN single point with Bader charges (7 atoms, 672 k-points): 14 s on 16 vCPUs (AMD EPYC)."]}}